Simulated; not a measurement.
{"formula": "Lu2S3", "space_group": "R-3c", "property": "electric field gradients and quadrupole couplings", "method": {"name": "r²SCAN", "program": "dft", "known_error": "In our tests on 74 crystals, 83 quadrupole couplings of various elements lay typically 10% from the measured ones, and within 25% four times in five, though small ones can be far off."}, "notes": ["The gradients are for atoms at rest. Vzz is the tensor's principal value of largest size. A coupling is the size of eQVzz/h, for the isotope's tabulated quadrupole moment Q (Stone, IAEA, INDC(NDS)-0833, 2021).", "Spin–orbit coupling is left out, which can move the gradients at and beside Lu. In our tests it moved some heavy elements' by next to nothing, and Bi's in Bi₂Se₃ by over half.", "The remaining notes are on the crystal's structure and ground state.", "A real form can lie above another if it is made at high pressure or temperature. DFT can also misrank two forms, as r²SCAN puts rutile above anatase, and hcp Co above bcc.", "The gap in r²SCAN is typically 20 to 30% too narrow, by our tests."], "structure": {"cell": {"a": 6.715, "c": 18.195}, "sites": [["Lu", "12c", 0, 0, 0.1512], ["S", "18e", 0.3045, 0, 0.25]], "relaxed_in": "r²SCAN", "starting_structure": "a calculated one from the Materials Project"}, "values": {"sites": {"Lu": {"Vzz_1e21_V_per_m2": 1.22, "asymmetry": 0.0, "isotope": "175Lu", "quadrupole_coupling_size_MHz": 103, "highest_NQR_line_MHz": 22.1}, "S": {"Vzz_1e21_V_per_m2": -2.54, "asymmetry": 0.21, "Vzz_axis": "at 70° to its shortest bond (to Lu)", "isotope": "33S", "quadrupole_coupling_size_MHz": 4.27, "highest_NQR_line_MHz": 2.15}}}, "ground_state": {"method": "r²SCAN", "program": "dft", "energy_above_hull_meV_per_atom": 16, "magnetic_order": "none"}, "notes_on_the_results": {"notes": ["By Löwdin's projections, S's p orbital along the axis of Vzz holds 1.65 electrons, and the two across it 1.58 each on average. These counts move charge from anions to cations, so they compare only between sites with like neighbours, and to about 0.03 electron. In our tests an imbalance of under 0.2 electron followed the gradient poorly.", "The remaining notes are on the crystal's structure and ground state.", "The crystal lies 16 meV per atom above another structure of this formula, one built by analogy with a form of Sc₂S₃, in space group Fddd."]}, "run_times": {"this_property": ["r²SCAN single point with electric field gradients (10 atoms, 196 k-points): 13 s on 4 vCPUs (AMD EPYC).", "r²SCAN single point (10 atoms, 196 k-points): 17 s on 4 vCPUs (AMD EPYC).", "Together these used 2.0 vCPU-minutes."]}}